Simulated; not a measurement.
{"formula": "Sr3MnFeO7", "space_group": "I4mm", "property": "magnetic ground state among collinear orders", "method": {"name": "r²SCAN+U (U = 1.7 eV on Mn and 2.5 eV on Fe)", "program": "dft", "known_error": "On oxides and halides with a U in our tests, it told rightly whether a magnet has a net moment or is an antiferromagnet in 158 of 184, missed measured ordered moments by 0.3 μB on average, and gave an order to 10 of 11 that really have none. Its competing phases and elements may have used any of our builds. Put on one zero, their energies agreed within 0.13 meV per atom in nine of ten, but about one magnetic run in fifty ended in another state."}, "notes": ["The moments are spins alone, and a site's is that within a sphere whose radius is about 0.4 of its atom's shortest bond.", "A label such as O2 counts that element's sites, in the structure's order.", "In our tests on oxides, the gap in r²SCAN with a U missed measured ones by 0.5 eV on average, and was about as often too wide as too narrow."], "caution": "Some of these results are doubtful; see the notes after them.", "structure": {"cell": {"a": 3.823, "c": 20.119}, "sites": [["Sr", "2a", 0, 0, 0], ["Sr", "2a", 0, 0, 0.1827], ["Sr", "2a", 0, 0, 0.3665], ["Mn", "2a", 0, 0, 0.586], ["Fe", "2a", 0, 0, 0.7792], ["O", "2a", 0, 0, 0.4915], ["O", "2a", 0, 0, 0.6823], ["O", "2a", 0, 0, 0.8759], ["O", "4b", 0, 0.5, 0.0873], ["O", "4b", 0, 0.5, 0.2788]], "relaxed_in": "r²SCAN+U (U = 1.7 eV on Mn and 2.5 eV on Fe)", "starting_structure": "a calculated one from the Materials Project"}, "values": {"magnetic_order": "ferrimagnetic", "kind_of_order_is_decided_in_this_method": true, "net_moment_μB_per_formula_unit": 4.0, "magnetisation_T": 0.32, "site_moments_μB": {"Mn": [2.61, -2.53], "Fe": [3.67, 3.19], "O2": [0.06, 0.01], "O3": [0.07, -0.03], "O5": 0.08}, "list_of_orders": [{"order": "the ground state's order (spins opposed in all of the Mn–Mn pairs at 3.84 Å, none of the Fe–Fe pairs at 3.84 Å, half of the Fe–Mn pairs at 3.88 Å and half at 6.72 Å)", "energy_meV_per_magnetic_atom": -8.3}, {"order": "spins opposed in half of the Mn–Mn pairs at 3.84 Å, none of the Fe–Fe pairs at 3.84 Å, half of the Fe–Mn pairs at 3.88 Å and half at 6.72 Å", "energy_meV_per_magnetic_atom": -2.8}, {"order": "parallel spins", "energy_meV_per_magnetic_atom": 0}, {"order": "Fe opposed to Mn (spins opposed in none of the Mn–Mn pairs at 3.84 Å, none of the Fe–Fe pairs at 3.84 Å, all of the Fe–Mn pairs at 3.88 Å and all at 6.72 Å)", "energy_meV_per_magnetic_atom": 8.5}, {"order": "spins opposed in all of the Mn–Mn pairs at 3.84 Å, all of the Fe–Fe pairs at 3.84 Å, all of the Fe–Mn pairs at 3.88 Å and half at 6.72 Å", "energy_meV_per_magnetic_atom": 149}]}, "ground_state": {"method": "r²SCAN+U", "program": "dft", "energy_above_hull_meV_per_atom": 12}, "notes_on_the_results": {"notes": ["By their coarse meshes of k-points, the list's energies can be several meV off.", "Spins are opposed in all of the Mn–Mn pairs at 3.82 Å and in half of the Fe–Mn pairs at 3.89 Å. The pairs that O bridges at over 140° are Fe–O–Fe at 3.82 Å (179°), all parallel; Mn–O–Mn at 3.82 Å (178°), all opposed; and Fe–O–Mn at 3.89 Å (180°), half opposed.", "This is the lowest state found from 17 collinear starts. The list's distances and energies, per Mn or Fe atom, are from rougher runs with fewer k-points, on the structure relaxed from parallel spins. With the two compared states relaxed and with the full k-points, this state lies 15.9 meV per Mn or Fe atom below parallel spins. The list leaves out further states, from +2.9 up.", "In its magnetic order, a distortion shifts atoms by up to 0.03 Å, which is averaged out in the structure that is given. Before that averaging, half of Fe has 6 O (4 at 1.94, 1 at 1.96 and 1 at 1.98 Å) and half has 6 O (4 at 1.88, 1 at 1.92 and 1 at 1.93 Å); half of Mn has 6 O (1 at 1.91 and 5 at 1.92 Å) and half has 6 O (1 at 1.89, 4 at 1.91 and 1 at 1.96 Å).", "The electrons with a U may settle in several states, and this is the lowest that a search found in this cell."]}}